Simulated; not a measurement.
{"formula": "La8RhZn2", "space_group": "C2/m", "property": "optical response and colour of a metal", "method": {"name": "r²SCAN", "program": "dft", "known_error": "In our tests on 21 metals, its reflectance near 633 nm missed the measured one by 4 percentage points in the median, but by 19 to 28 in copper, TiN and AuAl₂, and in an earlier test by 38 in VN."}, "notes": ["The spectrum is that of independent particles, without local fields or spin–orbit coupling. The free electrons' damping isn't calculated, but taken as 0.1 eV. The transitions between bands are smeared by 0.1 eV, and their lifetimes, which would smooth peaks and dips, are left out.", "A reflectance is a flat surface's at normal incidence, and the colour is that of its mirror reflection in daylight. They and ε are means over polarisations. The film is free-standing and has that mean ε, and the sunlight is AM1.5G. The sphere is far smaller than the wavelength, and a value for a range is a mean over photon energy.", "r²SCAN misplaces the f levels of La, so the transitions from or to them are unreliable.", "The lowest plasmon is taken as the first energy at which ε₁ rises through zero with an ε₂ under 2, or under 5 if that zero is sharp. The strongest peak of energy loss can lie far higher. Over 8 eV ε₁ often grazes zero, so the plasmon can be many eV wide, and another zero could have counted. Its energy hasn't been tested against measurement."], "values": {"unscreened_plasma_energy_of_free_electrons_eV": 2.29, "least_unscreened_plasma_energy_over_polarisations_eV": 2.03, "polarisation_of_plasmon_and_onset": "in the direction in which the crystal conducts best", "lowest_plasmon_eV": 10.6, "interband_onset_eV": null, "reflectance_percent": {"450 nm": 61, "550 nm": 65, "633 nm": 66, "650 nm": 66}, "permittivity_at_633_nm": {"ε1": -11, "ε2": 25}, "interband_ε2": {"0.5 eV": 75, "0.75 eV": 63, "1 eV": 52, "1.25 eV": 43, "1.5 eV": 36, "2 eV": 23, "3 eV": 11, "5 eV": 4.9}, "plasmonic_quality_−ε1/ε2_at_633_nm": 0.43, "colour_CIELAB": {"L*": 84, "a*": -1, "b*": 3, "C*": 3}, "sunlight_absorbed_by_an_opaque_piece_percent": 35, "daylight_through_a_10_nm_film_percent": 20, "width_of_hyperbolic_range_eV": 0.0, "absorption_of_a_small_sphere_in_water_um2_per_um3": {"400 to 700 nm": 16, "700 to 1350 nm": 3.7}, "mean_interband_ε2_from_800_to_2500_nm": 52}, "structure": {"cell": {"a": 18.572, "b": 5.302, "c": 6.904, "beta": 100.19}, "sites": [["La", "4i", 0.0881, 0, 0.4304], ["La", "4i", 0.1561, 0, 0.9475], ["La", "4i", 0.2976, 0, 0.6904], ["La", "4i", 0.4714, 0, 0.2064], ["Rh", "2a", 0, 0, 0], ["Zn", "4i", 0.3033, 0, 0.2541]], "relaxed_in": "r²SCAN", "starting_structure": "a calculated one from the Alexandria database"}, "ground_state": {"method": "r²SCAN", "program": "dft", "energy_above_hull_meV_per_atom": 39, "magnetic_order": "none"}, "notes_on_the_results": {"notes": ["The free electrons' plasma energy is 2.29 eV (2.6 along b, 2.2 at 28° from c and 2.0 at 38° from a). The plasmon is given for light polarised in the direction in which the crystal conducts best. That polarisation's ε₁ first rises through zero at 0.47 eV, but with an ε₂ of 81 that is too damped to count as a plasmon. The lowest zero that is sharp, or has little loss, is the plasmon at 10.60 eV.", "For light polarised in the direction in which the crystal conducts best, the ε₂ of the transitions between bands is already over 1 at 0.3 eV, the lowest energy that is looked at, so no onset is given. A clear window, in which it stays under 1 just above the plasmon, is looked for only where the plasmon lies under 5 eV.", "At 633 nm, depending on the polarisation, the reflectance runs from 64 to 68%, a contrast of 3 points by the unrounded values.", "The absorption of a small sphere of it in water has no strong, clear peak between 0.5 and 5 eV, but rises to 107 μm² per μm³ by 5 eV. The sphere's plasmon needs ε₁ near −3.5 and a small ε₂.", "From 1.04 eV to 1.31 eV, ε₁ is negative for one polarisation and positive for another, and that is the widest of several such stretches. But to count as hyperbolic it has to be larger in size than ε₂ in both, and no such range is 0.05 eV wide. Within that stretch it comes nearest at 1.20 eV, where ε is −6.2 + 48i at 36° from a and 2.6 + 42i along b."]}, "run_times": {"this_property": ["r²SCAN single point with independent-particle optics (11 atoms, 192 k-points, 258 bands, k·p interpolation between the k-points): 84 s on 16 vCPUs (AMD EPYC)."]}}